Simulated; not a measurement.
{"formula": "MnFeB3", "space_group": "Cmcm", "property": "shifts of the vibrations at Γ with pressure", "method": {"name": "harmonic modes at Γ, from force constants by displacements in r²SCAN, in cells with 2% less and more volume, with the shape and atoms relaxed, in the same magnetic order", "program": "The DFT code, with our own scripts for the modes and their slopes", "known_error": "In our only test on a metal, Sb, the slope was nearly twice the measured one, while in 14 insulators without moments, half of 62 measured slopes, all under 10 cm⁻¹ per GPa, were met within 0.4."}, "notes": ["Those differ slightly, which adds to the error of any difference between the runs, and can by itself fail a check.", "A Grüneisen parameter is −d ln ν/d ln V, and a slope is that times the frequency over the bulk modulus, both at zero pressure and 0 K.", "In our tests, two codes' Grüneisen parameters differed by up to 0.15 for lines above 170 cm⁻¹, and mostly by up to 0.4 for those from 90 to 150, and none under 90 was compared. For a line near 90 cm⁻¹ that pressure softens fast, they were −5.9 and −4.4.", "In our tests on 20 non-magnetic metals in r²SCAN, 1.5 times the k-points along each axis changed the highest line's Grüneisen parameter by 3% or less in 18, and by 10 and 14% in the other two.", "The magnetic order lowers the symmetry, and so splits some lines. Their means are given.", "The k-points can move a metal's low modes far: in our tests a denser mesh raised one by half in one metal, and made a large imaginary one real in another.", "The remaining notes are on the crystal's structure and ground state.", "r²SCAN puts the magnetic metals Cr, Fe and Co too low in energy beside many of their compounds, so one that has been made can seem unstable, most of all where that element is among its competing phases.", "r²SCAN can give a metal moments that are too large, or that the real one lacks, and can choose the wrong order."], "caution": "Some of these results are doubtful; see the notes after them.", "structure": {"cell": {"a": 2.939, "b": 18.027, "c": 2.974}, "sites": [["Mn", "4c", 0, 0.0722, 0.25], ["Fe", "4c", 0, 0.7959, 0.25], ["B", "4c", 0, 0.3796, 0.25], ["B", "4c", 0, 0.4756, 0.25], ["B", "4c", 0, 0.6739, 0.25]], "relaxed_in": "r²SCAN", "starting_structure": "a calculated one from the Alexandria database"}, "values": {"highest_mode_slope_cm-1_per_GPa": 5.0, "highest_mode_gruneisen_parameter": 1.23, "least_gruneisen_parameter_of_modes_from_50_cm-1": 0.71, "modes": [{"frequency_cm-1": 162, "symmetry": "B1g", "allowed_in": "Raman", "gruneisen_parameter": 1.6, "slope_cm-1_per_GPa": 1.2, "kinetic_energy_and_motion": "Mn 63%, Fe 23%"}, {"frequency_cm-1": 165, "symmetry": "B3u", "allowed_in": "infrared", "gruneisen_parameter": 1.8, "slope_cm-1_per_GPa": 1.3, "kinetic_energy_and_motion": "Fe 47%, Mn 43%"}, {"frequency_cm-1": 171, "symmetry": "B3g", "allowed_in": "Raman", "gruneisen_parameter": 1.73, "slope_cm-1_per_GPa": 1.4, "kinetic_energy_and_motion": "Mn 58%, Fe 31%"}, {"frequency_cm-1": 181, "symmetry": "B1u", "allowed_in": "infrared", "gruneisen_parameter": 1.64, "slope_cm-1_per_GPa": 1.4, "kinetic_energy_and_motion": "Fe 52%, Mn 41%"}, {"frequency_cm-1": 218, "symmetry": "B1g", "allowed_in": "Raman", "gruneisen_parameter": 2.08, "slope_cm-1_per_GPa": 2.1, "kinetic_energy_and_motion": "Fe 63%, Mn 32%"}, {"frequency_cm-1": 230, "symmetry": "B3g", "allowed_in": "Raman", "gruneisen_parameter": 2.18, "slope_cm-1_per_GPa": 2.3, "kinetic_energy_and_motion": "Fe 63%, Mn 36%"}, {"frequency_cm-1": 233, "symmetry": "Ag", "allowed_in": "Raman", "gruneisen_parameter": 2.05, "slope_cm-1_per_GPa": 2.2, "kinetic_energy_and_motion": "Mn 81%, Fe 16%"}, {"frequency_cm-1": 257, "symmetry": "B2u", "allowed_in": "infrared", "gruneisen_parameter": 1.58, "slope_cm-1_per_GPa": 1.9, "kinetic_energy_and_motion": "Mn 52%, Fe 46%"}, {"frequency_cm-1": 308, "symmetry": "Ag", "allowed_in": "Raman", "gruneisen_parameter": 1.82, "slope_cm-1_per_GPa": 2.6, "kinetic_energy_and_motion": "Fe 81%, Mn 17%"}, {"frequency_cm-1": 425, "symmetry": "B1u", "allowed_in": "infrared", "gruneisen_parameter": 1.79, "slope_cm-1_per_GPa": 3.5, "kinetic_energy_and_motion": "B 76%, Mn 20%"}, {"frequency_cm-1": 442, "symmetry": "B2u", "allowed_in": "infrared", "gruneisen_parameter": 1.63, "slope_cm-1_per_GPa": 3.3, "kinetic_energy_and_motion": "B 77%"}, {"frequency_cm-1": 450, "symmetry": "B3g", "allowed_in": "Raman", "gruneisen_parameter": 1.68, "slope_cm-1_per_GPa": 3.4, "kinetic_energy_and_motion": "B 89%"}, {"frequency_cm-1": 466, "symmetry": "B1u", "allowed_in": "infrared", "gruneisen_parameter": 1.32, "slope_cm-1_per_GPa": 2.8, "kinetic_energy_and_motion": "B 95%"}, {"frequency_cm-1": 477, "symmetry": "B3u", "allowed_in": "infrared", "gruneisen_parameter": 1.35, "slope_cm-1_per_GPa": 3.0, "kinetic_energy_and_motion": "B 87%"}, {"frequency_cm-1": 490, "symmetry": "Ag", "allowed_in": "Raman", "gruneisen_parameter": 1.41, "slope_cm-1_per_GPa": 3.2, "kinetic_energy_and_motion": "B 97%"}, {"frequency_cm-1": 493, "symmetry": "B1g", "allowed_in": "Raman", "gruneisen_parameter": 1.5, "slope_cm-1_per_GPa": 3.4, "kinetic_energy_and_motion": "B 88%"}, {"frequency_cm-1": 496, "symmetry": "B3u", "allowed_in": "infrared", "gruneisen_parameter": 1.41, "slope_cm-1_per_GPa": 3.2, "kinetic_energy_and_motion": "B 86%"}, {"frequency_cm-1": 519, "symmetry": "B1g", "allowed_in": "Raman", "gruneisen_parameter": 0.71, "slope_cm-1_per_GPa": 1.7, "kinetic_energy_and_motion": "B 96%"}, {"frequency_cm-1": 543, "symmetry": "B3u", "allowed_in": "infrared", "gruneisen_parameter": 1.21, "slope_cm-1_per_GPa": 3.0, "kinetic_energy_and_motion": "B 93%"}, {"frequency_cm-1": 554, "symmetry": "B1g", "allowed_in": "Raman", "gruneisen_parameter": 0.98, "slope_cm-1_per_GPa": 2.5, "kinetic_energy_and_motion": "B 97%"}, {"frequency_cm-1": 605, "symmetry": "B2u", "allowed_in": "infrared", "gruneisen_parameter": 1.15, "slope_cm-1_per_GPa": 3.2, "kinetic_energy_and_motion": "B 99%"}, {"frequency_cm-1": 727, "symmetry": "Ag", "allowed_in": "Raman", "gruneisen_parameter": 0.87, "slope_cm-1_per_GPa": 2.9, "kinetic_energy_and_motion": "B 99%; stretches B–B"}, {"frequency_cm-1": 814, "symmetry": "B1u", "allowed_in": "infrared", "gruneisen_parameter": 1.1, "slope_cm-1_per_GPa": 4.1, "kinetic_energy_and_motion": "B 99%; stretches B–B"}, {"frequency_cm-1": 817, "symmetry": "B3g", "allowed_in": "Raman", "gruneisen_parameter": 1.1, "slope_cm-1_per_GPa": 4.1, "kinetic_energy_and_motion": "B 99%; stretches B–B"}, {"frequency_cm-1": 860, "symmetry": "B2u", "allowed_in": "infrared", "gruneisen_parameter": 1.32, "slope_cm-1_per_GPa": 5.2, "kinetic_energy_and_motion": "B 99%; stretches B–B"}, {"frequency_cm-1": 875, "symmetry": "B3g", "allowed_in": "Raman", "gruneisen_parameter": 1.34, "slope_cm-1_per_GPa": 5.4, "kinetic_energy_and_motion": "B 100%; stretches B–B"}, {"frequency_cm-1": 890, "symmetry": "Ag", "allowed_in": "Raman", "gruneisen_parameter": 1.23, "slope_cm-1_per_GPa": 5.0, "kinetic_energy_and_motion": "B 100%; stretches B–B"}], "bulk_modulus_GPa": 219, "percent_change_of_axes_for_1_percent_of_volume": {"a": 0.47, "b": 0.27, "c": 0.26}}, "ground_state": {"method": "r²SCAN", "program": "dft", "energy_above_hull_meV_per_atom": 31, "magnetic_order": "antiferromagnetic"}, "notes_on_the_results": {"notes": ["If it's really a metal, free electrons largely hide the infrared lines.", "A separate calculation of its harmonic spectrum, by frozen waves, found no imaginary mode at its own wavevectors.", "The remaining notes are on the crystal's structure and ground state.", "In its magnetic order, a distortion shifts atoms by up to 0.03 Å, which is averaged out in the structure that is given."]}, "run_times": {"this_property": ["r²SCAN relaxation in a fixed cell, 5 runs (20 atoms, 616 k-points, spin-polarised): from 33 s (2 steps) to 76 s (6 steps) on 16 vCPUs (AMD EPYC), summing to 4.9 min.", "r²SCAN relaxation in a fixed cell, 2 runs (20 atoms, 616 k-points, spin-polarised, 3 steps): 3.2 to 3.3 min each on 16 vCPUs (AMD EPYC).", "r²SCAN finite-difference Γ-point phonons with their ground state, 3 runs (20 atoms, 616 k-points, spin-polarised): 57 to 75 min each on 16 vCPUs (Intel Xeon), summing to 3.3 h.", "Together these used 55 vCPU-hours."]}}